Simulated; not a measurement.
{"formula": "PrCo9Si4", "space_group": "I4/mcm", "property": "orbital make-up of the electronic states", "method": {"name": "r²SCAN, with Löwdin's projections of the states", "program": "our DFT code", "known_error": "In our tests on 61 crystals, our DFT code and VASP agreed within 0.05 eV on a centre and 1 point on a share nine times in ten, but another choice of orbitals often changes a share by 10 to 60% of itself, and typically moves a centre by 0.1 eV, or by 0.3 for an early metal's d and 0.7 for a metal's p."}, "notes": ["Our DFT code projects the states on free atoms' orbitals, made orthogonal by Löwdin's method, and our own script averages over energy, so counts and shares are approximate.", "A shell's centre is the mean energy of the middle 80% of its filled states, over all its element's atoms, and its marks are the means around their 10% and 90% points. Its count includes its share of the bonds, so a formally empty shell has one too.", "Energies are from the Fermi level, and states are counted down to −12 eV, or −17 for Pr 5d and Si 3p. A shell may have gaps between its marks, so its centre is a mean and needn't be a level. Weight in a distant band can pull a mark far out, and the centre too.", "Densities of states are of both spins, and are converged to about 5%, except beside narrow peaks and in dips. Those at the Fermi level are averaged over about 0.1 eV, so beside a steep edge they take in its tail.", "The rest of the states lies in shells that aren't named, such as most elements' outer s, or in no orbital, as between the atoms. Most metals' empty p shells aren't projected on, so their neighbours' counts and shares take in part of that weight.", "The d shell of Pr is wide enough to take in part of the neighbours' states, so its weight in the filled states and at the Fermi level can be too high.", "The remaining notes are on the crystal's structure and ground state.", "Pr is calculated as trivalent, with its 4f electrons held in the core, so their moment and levels are left out. Its PAW file is pslibrary's, regenerated with an added f projector that was set by agreement with VASP.", "r²SCAN can give a metal moments that are too large, or that the real one lacks, and can choose the wrong order."], "structure": {"cell": {"a": 7.706, "c": 11.586}, "sites": [["Pr", "4a", 0, 0, 0.25], ["Co", "4d", 0, 0.5, 0], ["Co", "16k", 0.0679, 0.1969, 0], ["Co", "16l", 0.1277, 0.6277, 0.3201], ["Si", "16l", 0.1675, 0.6675, 0.124]], "relaxed_in": "r²SCAN", "starting_structure": "a calculated one from the Materials Project"}, "values": {"filled_shells": {"Pr 5d": {"electrons_per_atom": 2.4, "centre_eV": -3.02, "lower_mark_eV": -7.6, "upper_mark_eV": -0.6}, "Co 3d": {"electrons_per_atom": 7.9, "centre_eV": -2.37, "lower_mark_eV": -4.6, "upper_mark_eV": -0.6}, "Si 3p": {"electrons_per_atom": 3.1, "centre_eV": -4.32, "lower_mark_eV": -7.0, "upper_mark_eV": -1.4}}, "states_at_the_fermi_level_per_eV_per_atom": 0.39, "mean_states_per_eV_per_atom_in_ranges_from_the_fermi_level": {"−1.5 to 0 eV": 1.13, "−0.3 to 0 eV": 0.74, "0 to 0.3 eV": 0.45, "0 to 1.5 eV": 0.68}, "shares_at_the_fermi_level_percent": {"Co 3d": 65, "Si 3p": 16, "Pr 5d": 7, "the rest": 11}, "states_at_the_fermi_level_per_eV_per_atom_of_its_element": {"Pr 5d": 0.37, "Co 3d": 0.4, "Si 3p": 0.22}}, "ground_state": {"method": "r²SCAN", "program": "our DFT code", "energy_above_hull_meV_per_atom": 0, "magnetic_order_without_4f_moments": "ferromagnetic"}, "notes_on_the_results": {"notes": ["Within 1.5 eV of the Fermi level the density of states, per eV and atom and averaged over about 0.1 eV, is highest (1.53) at −1.25 eV. Within 1.5 eV of the Fermi level it is lowest (0.32) at +0.10 eV."]}, "run_times": {"this_property": ["Our DFT code, r²SCAN single point with density of states (28 atoms, 6×6×6 k-mesh, 12×12×12 k-mesh for the density of states, spin-polarised): 3.2 min on 16 vCPUs (AMD EPYC)."]}}